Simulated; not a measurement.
{"formula": "Tl4Si5O12", "space_group": "C2/c", "property": "electric field gradients and quadrupole couplings", "method": {"name": "r²SCAN", "program": "dft", "known_error": "In our tests on 74 crystals, 83 quadrupole couplings of various elements lay typically 10% from the measured ones, and within 25% four times in five, though small ones can be far off."}, "notes": ["The gradients are for atoms at rest. Vzz is the tensor's principal value of largest size. A coupling is the size of eQVzz/h, for the isotope's tabulated quadrupole moment Q (Stone, IAEA, INDC(NDS)-0833, 2021). A site's number counts its element's sites in the structure's order.", "Spin–orbit coupling is left out, which can move the gradients at and beside Tl. In our tests it moved some heavy elements' by next to nothing, and Bi's in Bi₂Se₃ by over half.", "We haven't compared a gradient at Tl1 and Tl2 with measurement, so the known error doesn't cover it.", "The remaining notes are on the crystal's structure and ground state.", "The gap in r²SCAN is typically 20 to 30% too narrow, by our tests.", "With spin–orbit coupling a gap in r²SCAN is usually too narrow, so it needn't be nearer the real one than the gap without."], "caution": "Some of these results are doubtful; see the notes after them.", "values": {"sites": {"Tl1": {"Vzz_1e21_V_per_m2": -17.9, "asymmetry": 0.45}, "Tl2": {"Vzz_1e21_V_per_m2": -13.9, "asymmetry": 0.71}, "Si1": {"Vzz_1e21_V_per_m2": -0.86, "asymmetry": 0.86}, "Si2": {"Vzz_1e21_V_per_m2": -2.77, "asymmetry": 0.06}, "Si3": {"Vzz_1e21_V_per_m2": -2.74, "asymmetry": 0.19}, "O1": {"Vzz_1e21_V_per_m2": 9.32, "asymmetry": 0.1, "Vzz_axis": "towards a neighbouring Si", "isotope": "17O", "quadrupole_coupling_size_MHz": 5.77, "highest_NQR_line_MHz": 1.73}, "O2": {"Vzz_1e21_V_per_m2": 3.76, "asymmetry": 0.27, "Vzz_axis": "towards a neighbouring Si", "isotope": "17O", "quadrupole_coupling_size_MHz": 2.32, "highest_NQR_line_MHz": 0.688}, "O3": {"Vzz_1e21_V_per_m2": 9.06, "asymmetry": 0.13, "Vzz_axis": "at 13° to its shortest bond (to Si)", "isotope": "17O", "quadrupole_coupling_size_MHz": 5.61, "highest_NQR_line_MHz": 1.68}, "O4": {"Vzz_1e21_V_per_m2": 8.63, "asymmetry": 0.24, "Vzz_axis": "at 20° to its shortest bond (to Si)", "isotope": "17O", "quadrupole_coupling_size_MHz": 5.34, "highest_NQR_line_MHz": 1.58}, "O5": {"Vzz_1e21_V_per_m2": 3.89, "asymmetry": 0.22, "Vzz_axis": "towards a neighbouring Si", "isotope": "17O", "quadrupole_coupling_size_MHz": 2.41, "highest_NQR_line_MHz": 0.716}, "O6": {"Vzz_1e21_V_per_m2": 8.09, "asymmetry": 0.3, "Vzz_axis": "at 21° to its shortest bond (to Si)", "isotope": "17O", "quadrupole_coupling_size_MHz": 5.01, "highest_NQR_line_MHz": 1.48}}}, "structure": {"cell": {"a": 9.233, "b": 11.665, "c": 13.212, "beta": 94.71}, "sites": [["Tl", "8f", 0.1018, 0.0297, 0.3771], ["Tl", "8f", 0.1683, 0.202, 0.6307], ["Si", "4e", 0, 0.4899, 0.25], ["Si", "8f", 0.0574, 0.3048, 0.0814], ["Si", "8f", 0.2261, 0.3926, 0.8974], ["O", "8f", 0.0512, 0.4127, 0.1588], ["O", "8f", 0.0936, 0.238, 0.4377], ["O", "8f", 0.1061, 0.3557, 0.9748], ["O", "8f", 0.1352, 0.4304, 0.7911], ["O", "8f", 0.1652, 0.0093, 0.0592], ["O", "8f", 0.1865, 0.2226, 0.1327]], "relaxed_in": "r²SCAN", "starting_structure": "a measured one from the Crystallography Open Database"}, "ground_state": {"method": "r²SCAN", "program": "dft", "energy_above_hull_meV_per_atom": 0, "magnetic_order": "none"}, "notes_on_the_results": {"notes": ["By Löwdin's projections, O1's p orbital along the axis of Vzz holds 1.59 electrons, and the two across it 1.82 each on average; O3's p orbital along the axis of Vzz holds 1.59 electrons, and the two across it 1.81 each on average; O4's p orbital along the axis of Vzz holds 1.59 electrons, and the two across it 1.81 each on average. These counts move charge from anions to cations, so they compare only between sites with like neighbours, and to about 0.03 electron. In our tests such counts followed large changes of a gradient, but not always those of about 10%.", "Where the asymmetry is near 1, Vzz's sign and axis say little.", "The remaining notes are on the crystal's structure and ground state.", "The ground state's band edges weren't searched for again with spin–orbit coupling, so its gap with that may be too wide."]}, "run_times": {"this_property": ["r²SCAN single point with electric field gradients (42 atoms, 75 k-points): 24 s on 16 vCPUs (AMD EPYC).", "r²SCAN single point (42 atoms, 75 k-points): 30 s on 16 vCPUs (AMD EPYC).", "Together these used 14 vCPU-minutes."]}}